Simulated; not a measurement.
{"formula": "CoSO4·H2O", "space_group": "C2/c", "property": "magnetic ground state among collinear orders", "method": {"name": "r²SCAN+U (U = 2.3 eV on Co)", "program": "dft", "known_error": "On oxides and halides with a U in our tests, it told rightly whether a magnet has a net moment or is an antiferromagnet in 158 of 184, missed measured ordered moments by 0.3 μB on average, and gave an order to 10 of 11 that really have none. Its competing phases and elements may have used one too. Put on one zero, their energies agreed within 0.13 meV per atom in nine of ten, but about one magnetic run in fifty ended in another state."}, "notes": ["The moments are spins alone, and a site's is that within a sphere whose radius is about 0.4 of its atom's shortest bond.", "In our tests on oxides, the gap in r²SCAN with a U missed measured ones by 0.5 eV on average, and was about as often too wide as too narrow."], "caution": "Some of these results are doubtful; see the notes after them.", "values": {"magnetic_order": "antiferromagnetic", "kind_of_order_is_decided_in_this_method": true, "net_moment_μB_per_formula_unit": 0.0, "site_moments_μB": {"Co": [2.63, -2.63]}, "list_of_orders": [{"order": "the ground state's order (spins opposed in all of the Co–Co pairs at 3.79 Å and all at 5.17 Å)", "energy_meV_per_magnetic_atom": -5.7}, {"order": "spins opposed in all of the Co–Co pairs at 3.79 Å and half at 5.17 Å", "energy_meV_per_magnetic_atom": -3.8}, {"order": "spins opposed in half of the Co–Co pairs at 3.79 Å and all at 5.17 Å", "energy_meV_per_magnetic_atom": -3.7}, {"order": "spins opposed in all of the Co–Co pairs at 3.79 Å and none at 5.17 Å", "energy_meV_per_magnetic_atom": -3.3}, {"order": "parallel spins", "energy_meV_per_magnetic_atom": 0}]}, "structure": {"cell": {"a": 6.897, "b": 7.704, "c": 7.446, "beta": 116.34}, "sites": [["Co", "4c", 0.25, 0.25, 0], ["H", "8f", 0.0856, 0.0388, 0.7045], ["S", "4e", 0, 0.408, 0.25], ["O", "4e", 0, 0.8866, 0.25], ["O", "8f", 0.0172, 0.2987, 0.0959], ["O", "8f", 0.1962, 0.4798, 0.8428]], "relaxed_in": "r²SCAN+U (U = 2.3 eV on Co)", "starting_structure": "a measured one from the Crystallography Open Database"}, "ground_state": {"method": "r²SCAN+U", "program": "dft", "energy_above_hull_meV_per_atom": 0}, "notes_on_the_results": {"notes": ["By their coarse meshes of k-points, the list's energies can be several meV off.", "Spins are opposed in all of the Co–Co pairs at 3.79 Å and in all at 5.17 Å. The spins form alternating (100) layers, 3.1 Å apart.", "This is the lowest state found from nine collinear starts. The list's distances and energies, per Co, are from rougher runs with fewer k-points, on the structure relaxed from parallel spins. With the full k-points, and relaxed only where that promised a gain, this state lies 5.7 meV per Co below parallel spins. Relaxing this order promised next to no gain, so its structure is the one to which the parallel start relaxed. The list leaves out further states, from −1.8 up.", "The electrons with a U may settle in several states, and this is the lowest that a search found in this cell."]}}